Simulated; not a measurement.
{"formula": "Sr2Au7Sn", "space_group": "P-4m2", "property": "plasma frequency and Fermi velocity", "method": {"name": "r²SCAN", "program": "The DFT code and BoltzTraP2 26.3.1", "known_error": "In our tests on 28 metals, its plasma frequencies missed the measured ones by 13% in the median and were mostly too high, most of all in the magnets Fe and FeSn, at 1.7 and 2.6 times the measured."}, "notes": ["BoltzTraP2 interpolated the bands from 216 irreducible k-points. The sums over the Fermi surface are at 300 K, without spin–orbit coupling. The plasma frequency is Drude's, unscreened. All electrons are taken to have one mean free path λ, which isn't calculated. Correlations that make electrons heavier are left out."], "values": {"plasma_frequency_eV": 4.3, "rms_fermi_velocity_1e5_m_per_s": 7.84, "resistivity_times_mean_free_path_1e-16_ohm_m2": 21.7, "lowest_plasma_frequency_eV": 3.33, "highest_plasma_frequency_eV": 4.7, "resistivity_times_mean_free_path_along_best_axis_1e-16_ohm_m2": 18.1, "resistivity_times_mean_free_path_along_worst_axis_1e-16_ohm_m2": 36.1}, "structure": {"cell": {"a": 4.266, "c": 12.723}, "sites": [["Sr", "2g", 0, 0.5, 0.237], ["Au", "1a", 0, 0, 0], ["Au", "1b", 0.5, 0.5, 0], ["Au", "1c", 0.5, 0.5, 0.5], ["Au", "2g", 0, 0.5, 0.6483], ["Au", "2g", 0, 0.5, 0.8575], ["Sn", "1d", 0, 0, 0.5]], "relaxed_in": "r²SCAN", "starting_structure": "a calculated one from the Alexandria database"}, "ground_state": {"method": "r²SCAN", "program": "dft", "energy_above_hull_meV_per_atom": 40, "magnetic_order": "none"}, "notes_on_the_results": {"notes": ["The plasma frequency is 4.70 eV in the ab plane and 3.33 along c, with a root mean square of 4.30. On their own k-mesh, these sums have 0.27 states per eV and atom at the Fermi level.", "The resistivity times λ is 18.1 × 10⁻¹⁶ Ω m² in the ab plane and 36.1 along c, with a harmonic mean of 21.7."]}, "run_times": {"this_property": ["r²SCAN single point with band energies (10 atoms, 243 k-points, bands at 45 k-points): 31 s on 4 vCPUs (AMD EPYC).", "r²SCAN single point with band energies, 4 runs (10 atoms, 243 k-points): from 16 s (bands at 105 k-points) to 43 s (bands at 320 k-points) on 16 vCPUs (AMD EPYC), summing to 1.8 min.", "BoltzTraP2, band interpolation and Boltzmann transport, 3 runs (10 atoms, 7 bands): from 6 s (45 irreducible k-points) to 7 s (216 irreducible k-points) on 4 vCPUs (AMD EPYC), summing to 20 s.", "Together these used 32 vCPU-minutes."]}}